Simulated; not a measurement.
{"formula": "MgCu4In", "space_group": "F-43m", "property": "electron–phonon coupling and superconductivity", "method": {"name": "Harmonic phonons and their coupling to the electrons by linear response in r²SCAN, without spin–orbit coupling, and then the isotropic Eliashberg equations, with an assumed μ* of 0.13, the conventional value (arXiv:cond-mat/9604124), which we take at the phonons' root mean square energy", "program": "dft", "known_error": "In our tests on 39 superconductors it gave 0.3 to 5.5 times the measured transition temperature, and typically 1.3 times, on 20 its λ was typically 1.5 times the value inferred from experiment, and a few metals that hardly superconduct, or don't, got transitions of up to 12 K."}, "notes": ["The mesh of phonons stands for a supercell 12 Å wide. The electrons' smearing of 0.4 eV, with which the phonons were calculated, can hide a weak charge-density wave. For the sums over the Fermi surface, the phonons and their coupling were interpolated onto a much denser mesh.", "A transition temperature of zero means that none was found down to 0.1 K.", "Our own script gets the gap at 0 K, which is Δ and not 2Δ, from the isotropic transition by Mitrović's fit, the coherence length from that gap, and the penetration depth from λ and the plasma energy, as means over directions for a crystal without defects."], "caution": "Some of these results are doubtful; see the notes after them.", "values": {"electron_phonon_coupling_lambda": 0.37, "lambda_by_the_element_that_moves": {"Mg": 0.04, "Cu": 0.23, "In": 0.09}, "three_lowest_branches_share_of_lambda_percent": 30, "most_strongly_coupled_share_of_the_zone_that_gives_half_of_lambda_percent": 41, "superconducting_temperature_K": 0.13, "superconducting_temperature_at_other_mu_star_K": {"0.10": 0.37, "0.16": 0}, "superconducting_temperature_anisotropic_K": 0.15, "superconducting_temperature_by_mcmillans_formula_K": 0.15, "superconducting_temperature_by_allen_and_dynes_formula_K": 0.15, "superconducting_gap_meV": 0.02, "london_penetration_depth_nm": 34, "coherence_length_nm": 5900, "sommerfeld_coefficient_with_phonon_enhancement_mJ_per_K2_per_mol_of_formula_units": 8.5, "states_of_both_spins_at_fermi_level_per_eV_per_atom": 0.44, "plasma_energy_eV": 6.9, "root_mean_square_fermi_speed_1e6_m_per_s": 0.77, "coupling_weighted_logarithmic_mean_phonon_energy_meV": 14, "coupling_weighted_root_mean_square_phonon_energy_meV": 17, "lambda_times_mean_square_phonon_energy_meV2": 110, "phonon_energy_below_which_half_of_lambda_lies_meV": 13, "highest_phonon_energy_meV": 38}, "structure": {"cell": {"a": 6.987}, "sites": [["Mg", "4a", 0, 0, 0], ["Cu", "16e", 0.6253, 0.6253, 0.6253], ["In", "4c", 0.25, 0.25, 0.25]], "relaxed_in": "r²SCAN", "starting_structure": "a calculated one from the Materials Project"}, "ground_state": {"method": "r²SCAN", "program": "dft", "energy_above_hull_meV_per_atom": 0, "magnetic_order": "none"}, "notes_on_the_results": {"notes": ["The anisotropic transition temperature is from equations that let the gap vary over the Fermi surface, and follow the density of states away from the Fermi level. At a quarter of that temperature, the middle 90% of the states at the Fermi level have gaps of 0.018 to 0.027 meV, a spread of 42% of their mean. With a transition under 1 K, that spread is unsure, and isn't among the values.", "With an eighth of the points on the mesh for the Fermi surface, λ comes out 11% lower, and the transition 0.1 K lower. That is usually mostly the coarser mesh's own error, and no error bar. The full mesh's density of states is within 3% of the converged one. The phonons' own mesh wasn't refined. At q = (0.5, 0.5, 0.5) in the reciprocal axes of the cell that is given, where a distortion would double the primitive cell, the phonons are merely interpolated, so an instability there could be missed."]}, "run_times": {"this_property": ["r²SCAN single point, 2 runs (6 atoms): 5 s (5×5×5 k-mesh) and 8 s (1,024 k-points) on 4 vCPUs (AMD EPYC).", "r²SCAN relaxation (6 atoms, 432 k-points, 2 steps): 6 s on 4 vCPUs (AMD EPYC).", "r²SCAN DFPT electron–phonon coupling with its ground state, Boltzmann resistivity and Eliashberg equations (6 atoms, 432 k-points, 16-point q-mesh, 8,192-point fine k- and q-mesh): 31 min on 16 vCPUs (AMD EPYC).", "Together these used 8.3 vCPU-hours."]}}